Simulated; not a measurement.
{"formula": "BaTbAgS3", "space_group": "C2/m", "property": "electronic permittivity and Born charges", "method": {"name": "HSE06 perturbation theory, with the ions held, on the structure from r²SCAN+rVV10", "program": "our DFT code", "known_error": "In our tests of HSE06 on 19 crystals without moments, the electronic permittivity was typically 2% from the measured one, and at worst 35% too low, but no tested crystal had 4f in the core."}, "notes": ["The indices and the reflectance, at normal incidence, hold well below the gap and above the vibrations, and the polarisability is by Clausius and Mossotti's relation. A single permittivity is a mean over directions, and the single index and the reflectance follow from the mean electronic permittivity. The principal indices are listed lowest first, and the birefringence is their spread.", "Tensors have x along a and y in the plane of a and b, and a Born tensor is that of the atom at its site's listed position, with a row for each direction of the field. An element's sites are numbered in the structure's order.", "The structure's stability wasn't tested in HSE06.", "The remaining notes are on the crystal's structure and ground state.", "A real form can lie above another if it is made at high pressure or temperature. DFT can also misrank two forms, as r²SCAN puts rutile above anatase, and hcp Co above bcc.", "Tb is calculated as trivalent, with its 4f electrons held in the core, so their moment and levels are left out. Its PAW file is pslibrary's, regenerated with an added f projector that was set by agreement with VASP.", "r²SCAN+rVV10 puts Cu's and Ag's filled d levels too high, so such a compound's gap is typically 0.6 to 1.1 eV too narrow, and can close."], "caution": "Some of these results are doubtful; see the notes after them.", "values": {"electronic_permittivity": 5.76, "refractive_index": 2.4, "principal_refractive_indices": [2.384, 2.401, 2.412], "birefringence": 0.028, "reflectance_below_the_gap": 0.169, "electronic_polarisability_Å3_per_formula_unit": 21.5, "electronic_permittivity_tensor": [[5.73, 0, -0.04], [0, 5.82, 0], [-0.04, 0, 5.71]], "born_charges_e": [{"site": "Ag", "mean": 1.18, "tensor": [[1.06, 0, 0.02], [0, 1.06, 0], [-0.06, 0, 1.42]]}, {"site": "Ba", "mean": 2.74, "tensor": [[2.62, 0, 0.27], [0, 2.7, 0], [0.19, 0, 2.91]]}, {"site": "Tb", "mean": 3.81, "tensor": [[4.16, 0, -0.33], [0, 4.38, 0], [-0.05, 0, 2.88]]}, {"site": "S1", "mean": -2.39, "tensor": [[-2.6, 0, -0.02], [0, -2.19, 0], [-0.04, 0, -2.38]]}, {"site": "S2", "mean": -2.58, "tensor": [[-3.4, 0, -0.54], [0, -2.48, 0], [-0.46, 0, -1.88]]}, {"site": "S3", "mean": -2.64, "tensor": [[-2.61, 0, 0.18], [0, -2.87, 0], [0.03, 0, -2.43]]}, {"site": "S4", "mean": -2.61, "tensor": [[-2.23, 0, 0.14], [0, -2.94, 0], [0.13, 0, -2.65]]}]}, "structure": {"cell": {"a": 17.476, "b": 4.049, "c": 8.521, "beta": 102.96}, "sites": [["Ag", "4i", 0.0196, 0, 0.7099], ["Ba", "4i", 0.3649, 0, 0.929], ["Tb", "4i", 0.3364, 0, 0.4178], ["S", "2a", 0, 0, 0], ["S", "2d", 0, 0.5, 0.5], ["S", "4i", 0.1736, 0, 0.368], ["S", "4i", 0.1768, 0, 0.8058]], "relaxed_in": "r²SCAN+rVV10", "starting_structure": "a calculated one from the Materials Project"}, "ground_state": {"method": "r²SCAN+rVV10", "program": "our DFT code", "energy_above_hull_meV_per_atom": 21, "magnetic_order_without_4f_moments": "none"}, "notes_on_the_results": {"notes": ["The field's k-mesh was a little too coarse. So HSE06's response is corrected by two thirds of the change that r²SCAN shows from that mesh to a converged one, since HSE06's electronic permittivity changed by about that share in our tests. Uncorrected, the mean electronic permittivity is 5.68.", "Where the gap without exact exchange is narrow or closed, as it is here, HSE06's electronic permittivity can be far off.", "The remaining notes are on the crystal's structure and ground state.", "The crystal lies 21 meV per atom above another structure of this formula, one from OQMD in space group Cmcm."]}, "run_times": {"this_property": ["Our DFT code, HSE06 single point (12 atoms, 36 k-points): 99 s on 16 vCPUs (AMD EPYC).", "Our DFT code, HSE06 DFPT permittivity and Born charges with their ground state (12 atoms, 36 k-points): 12 min on 32 vCPUs (AMD EPYC).", "Our DFT code, r²SCAN DFPT permittivity and Born charges with their ground state, 2 runs (12 atoms): 62 s (36 k-points) and 12 min (96 k-points, 1,024-point k-mesh for the field's response in a reduced basis, 1,600-point k-mesh for the sum of the electric susceptibility) on 16 vCPUs (AMD EPYC).", "Together these used 10 vCPU-hours."]}}